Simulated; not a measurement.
{"material": "amorphous SiO₂/largely crystalline HfO₂ with an oxide layer of 75% Rb and 25% Y", "family": "dipole layers between amorphous silica and largely crystalline hafnia", "design": {"dopant": "Rb", "codopant": "Y", "share": 25}, "added_cations_1e14_per_cm2": {"Rb": 5.44, "Y": 1.81}, "method": "Learned potentials made this structure. NEP89 quenched the two films, and PET-MAD relaxed them, and then, with every mass set to 25 u, melted the middle of the stack at 5000 K, held it at 3200 K for 4.5 ps, cooled it to 1400 K in 9 ps and then to 100 K, and relaxed it. r²SCAN at 500 eV (PAW, Γ point, dipole correction) then relaxed it for up to 12 steps, towards 0.12 eV/Å. Atoms tagged 0 stayed where the potentials put them, and those tagged 2 moved as one body. The undoped stacks' and crystalline oxides' values were calculated beforehand in the DFT code, with the same PAW files. A threshold shift is the vacuum step of a blank, which is the same stack with a layer of HfO₂, less this stack's.", "check_against_measurements": "This method missed its check: for six elements, differences between mean shifts were 0.32 V off, where 0.25 was allowed and predicting no change gives 0.44. That supports a large change's direction, and not its size. The other quantities are unchecked. No measured shift was compared for Rb. Measured with Y alone, in other stacks: −0.14 V for 0.1 nm of its oxide, and −0.22 V for 0.7 nm (Zheng et al., IEEE Transactions on Electron Devices, 2022).", "limits": "There is no silicon channel, gate metal or fixed charge, and the layer was put at the interface by hand. The potentials have no explicit long-range electrostatics. PET-MAD's energies favour large dipoles more than r²SCAN's do, so it probably exaggerates differences between layers. The slab's free faces can set its gap. The melt's height is fixed by an assumed volume for each oxide, which the added thickness mostly repeats.", "note": "This is one small glass. Its step scatters from glass to glass by 0.6 to 1.2 V, depending on the layer, so only the mean of many is a prediction. A state's shares are as the DFT code divides it among the atoms, and another division would give other shares.", "zero_of_the_shifts": "The blank only adds HfO₂ to HfO₂, which should shift nothing, yet its vacuum step lies 0.26 ± 0.05 V from that of the stack with no layer, for an unknown cause. So the zero of these shifts is unsure by about that much, and those from the blank were mostly more negative than the measured ones.", "threshold_shift_of_all_cells_V": {"mean": -1.668, "standard_error": 0.107, "cells": 122, "mean_from_the_stack_with_no_layer": -1.406}, "r2SCAN": {"vacuum_step_hafnia_less_silica_eV": -0.14, "slab_gap_eV": 4.025, "highest_filled_state_shares": {"Si": 0.01, "O": 0.94, "Hf": 0.02, "Rb": 0.02, "Y": 0.0}, "lowest_empty_state_shares": {"Si": 0.12, "O": 0.6, "Hf": 0.02, "Rb": 0.24, "Y": 0.02}, "threshold_shift_V": -1.388, "largest_force_left_eV_per_angstrom": 0.085, "dopants": {"Rb": {"effective_coordination_number": 4.57, "oxygen_bond_angstrom": 2.893, "share_of_its_oxygens_on_Si": 0.64, "share_of_its_oxygens_on_Hf": 0.5}, "Y": {"effective_coordination_number": 4.83, "oxygen_bond_angstrom": 2.172, "share_of_its_oxygens_on_Si": 0.3, "share_of_its_oxygens_on_Hf": 0.7}}, "Si_O_Si_bridges": 44, "oxygens_on_one_Si": 8, "O_O_bonds": 0}, "structure_from_the_learned_potentials": {"cell_angstrom": [10.5, 10.5, 30.0], "elements": "Si O O O O O O O O O Si O Si O O Si Si Si O O O O Si O O O O O Si O O Si O O O Si Si O O O O O O O O Si O Si O O Si Si Si O Si Si Si Si O O Si O O Si O O O Si O O Si O O O Hf Hf Hf O O Hf Hf O O O O Hf O O O Hf O O Hf O O O Hf O O Hf Hf Hf O Hf O O O O Hf O Hf O O O Hf Hf O O O O Hf O Hf O Hf O O O O Hf O O O O O O O Hf O O O O Hf Hf O Rb Rb O Rb Rb O O Y Y Rb O Rb O", "tags": "10111111100010110000100100100100111111000100100010111111100011001100011121121111111122221112121212122121122122222111212221212212122211211121122211111111111111", "positions_angstrom": [[6.83, 4.346, 11.759], [1.604, 3.578, 8.84], [9.008, 1.673, 9.749], [2.483, 2.798, 11.275], [7.691, 5.634, 12.239], [8.205, 9.64, 9.959], [7.108, 0.31, 12.051], [6.108, 4.644, 10.329], [5.611, 9.223, 10.657], [5.848, 6.997, 9.203], [1.526, 3.075, 7.307], [8.261, 9.441, 5.576], [9.293, 2.376, 11.137], [1.726, 1.472, 7.242], [9.917, 6.819, 12.171], [0.617, 7.849, 11.815], [8.939, 3.014, 6.222], [4.393, 4.19, 7.249], [9.164, 0.213, 7.699], [5.529, 4.785, 6.191], [4.018, 0.82, 10.777], [5.599, 0.946, 6.405], [9.341, 0.075, 6.082], [0.22, 9.266, 12.528], [7.541, 5.536, 7.761], [2.897, 3.779, 6.644], [4.209, 1.692, 13.252], [0.413, 10.182, 5.82], [8.28, 0.438, 9.02], [2.041, 7.339, 12.342], [4.138, 5.215, 8.482], [7.196, 8.347, 6.208], [10.412, 3.507, 10.927], [7.634, 8.2, 11.98], [0.908, 0.13, 10.359], [0.6, 0.237, 11.964], [1.51, 9.287, 9.641], [5.879, 3.907, 12.921], [1.435, 9.415, 8.06], [3.192, 10.084, 6.172], [8.231, 4.339, 5.519], [9.916, 1.319, 12.216], [5.116, 2.912, 7.945], [6.744, 0.899, 8.735], [8.42, 6.72, 9.932], [7.1, 5.345, 6.201], [7.702, 2.66, 7.246], [7.386, 6.855, 8.704], [3.02, 9.012, 10.169], [7.171, 6.848, 5.521], [1.456, 3.73, 10.439], [4.984, 5.724, 9.778], [3.219, 1.544, 12.02], [7.933, 3.078, 11.715], [4.333, 9.948, 9.989], [8.43, 6.869, 11.532], [7.131, 9.525, 11.172], [1.708, 10.411, 6.803], [7.702, 8.119, 7.738], [9.097, 1.572, 5.431], [5.112, 7.775, 16.585], [2.886, 5.136, 13.37], [4.488, 10.1, 8.401], [6.295, 1.896, 7.543], [0.626, 8.058, 10.203], [1.979, 0.671, 12.67], [5.653, 8.899, 6.226], [4.717, 10.113, 6.792], [10.487, 3.394, 6.733], [1.721, 5.249, 10.866], [2.726, 5.855, 11.998], [4.086, 6.138, 11.056], [4.69, 6.081, 24.569], [1.026, 4.38, 18.826], [4.994, 6.03, 19.323], [6.129, 9.584, 23.042], [7.89, 5.702, 17.137], [6.553, 6.983, 16.296], [0.973, 6.045, 20.887], [7.823, 0.744, 20.496], [2.043, 7.868, 20.376], [5.964, 7.851, 19.374], [9.824, 5.993, 16.839], [6.304, 9.752, 20.968], [2.249, 6.083, 24.518], [0.879, 2.583, 23.037], [9.941, 9.583, 24.569], [5.014, 0.834, 22.751], [3.433, 6.345, 20.514], [10.359, 2.649, 18.93], [1.085, 9.588, 20.964], [10.263, 7.833, 22.755], [5.22, 9.788, 19.197], [5.016, 7.832, 22.756], [8.917, 6.074, 20.7], [10.265, 4.334, 22.753], [7.548, 2.28, 16.517], [2.249, 2.584, 24.511], [9.244, 1.852, 17.518], [8.795, 4.332, 24.146], [6.132, 2.583, 23.047], [7.76, 4.37, 20.428], [9.941, 6.083, 24.569], [7.726, 7.8, 20.393], [3.358, 9.227, 19.775], [5.015, 4.332, 22.755], [2.29, 0.831, 22.555], [8.949, 4.357, 18.717], [0.88, 6.084, 23.043], [2.249, 9.587, 24.516], [3.542, 4.331, 24.143], [7.5, 2.586, 24.525], [7.543, 4.329, 22.562], [6.47, 2.686, 20.853], [2.281, 4.494, 20.428], [10.196, 6.08, 18.981], [7.542, 0.838, 22.562], [1.427, 2.603, 20.833], [7.542, 7.833, 22.561], [4.69, 9.582, 24.567], [3.543, 0.831, 24.141], [6.509, 4.718, 18.659], [6.129, 6.082, 23.045], [5.286, 9.257, 17.287], [3.544, 7.831, 24.144], [7.499, 9.586, 24.516], [9.052, 2.414, 20.43], [2.292, 4.335, 22.557], [7.613, 1.3, 14.902], [8.794, 7.832, 24.145], [9.943, 2.582, 24.566], [10.263, 0.832, 22.751], [6.721, 0.779, 18.822], [8.448, 7.195, 18.571], [4.69, 2.58, 24.569], [3.882, 4.185, 19.312], [1.099, 1.05, 18.742], [2.215, 0.66, 20.294], [7.5, 6.084, 24.518], [4.016, 1.058, 19.505], [5.595, 2.379, 16.797], [2.292, 7.833, 22.561], [0.88, 9.583, 23.041], [8.795, 0.832, 24.146], [8.76, 9.534, 20.192], [1.886, 6.743, 15.937], [9.729, 9.543, 17.516], [6.36, 5.913, 20.947], [5.169, 7.667, 13.083], [4.703, 4.604, 15.288], [7.774, 4.132, 15.885], [4.175, 8.032, 15.331], [5.315, 2.636, 18.899], [6.376, 1.809, 13.285], [3.561, 0.33, 15.724], [1.019, 7.568, 18.708], [10.012, 4.47, 14.104], [4.321, 6.69, 17.566]]}, "structure_after_r2SCAN": {"cell_angstrom": [10.5, 10.5, 30.0], "elements": "Si O O O O O O O O O Si O Si O O Si Si Si O O O O Si O O O O O Si O O Si O O O Si Si O O O O O O O O Si O Si O O Si Si Si O Si Si Si Si O O Si O O Si O O O Si O O Si O O O Hf Hf Hf O O Hf Hf O O O O Hf O O O Hf O O Hf O O O Hf O O Hf Hf Hf O Hf O O O O Hf O Hf O O O Hf Hf O O O O Hf O Hf O Hf O O O O Hf O O O O O O O Hf O O O O Hf Hf O Rb Rb O Rb Rb O O Y Y Rb O Rb O", "tags": "10111111100010110000100100100100111111000100100010111111100011001100011121121111111122221112121212122121122122222111212221212212122211211121122211111111111111", "positions_angstrom": [[6.789, 4.344, 11.82], [1.604, 3.578, 8.84], [8.992, 1.706, 9.715], [2.423, 2.864, 11.262], [7.714, 5.606, 12.235], [8.163, 9.72, 10.066], [7.071, 0.222, 12.333], [6.0, 4.655, 10.426], [5.57, 9.313, 10.708], [5.848, 6.997, 9.203], [1.526, 3.075, 7.307], [8.261, 9.441, 5.576], [9.254, 2.434, 11.103], [1.726, 1.472, 7.242], [9.86, 6.894, 12.197], [0.571, 7.899, 11.825], [8.939, 3.014, 6.222], [4.393, 4.19, 7.249], [9.164, 0.213, 7.699], [5.529, 4.785, 6.191], [3.954, 0.901, 10.705], [5.599, 0.946, 6.405], [9.341, 0.075, 6.082], [0.175, 9.33, 12.511], [7.541, 5.536, 7.761], [2.897, 3.779, 6.644], [4.172, 1.74, 13.187], [0.413, 10.182, 5.82], [8.28, 0.438, 9.02], [1.992, 7.388, 12.344], [4.138, 5.215, 8.482], [7.196, 8.347, 6.208], [10.354, 3.578, 10.869], [7.503, 8.148, 11.989], [0.856, 0.167, 10.321], [0.557, 0.291, 11.925], [1.48, 9.312, 9.646], [5.955, 3.959, 13.091], [1.435, 9.415, 8.06], [3.192, 10.084, 6.172], [8.231, 4.339, 5.519], [9.874, 1.372, 12.181], [5.116, 2.912, 7.945], [6.744, 0.899, 8.735], [8.416, 6.732, 9.932], [7.1, 5.345, 6.201], [7.702, 2.66, 7.246], [7.386, 6.855, 8.704], [2.986, 9.064, 10.186], [7.171, 6.848, 5.521], [1.407, 3.799, 10.428], [4.949, 5.764, 9.792], [3.171, 1.606, 11.965], [7.858, 3.061, 11.675], [4.3, 9.995, 9.993], [8.386, 6.878, 11.538], [7.077, 9.559, 11.284], [1.708, 10.411, 6.803], [7.702, 8.119, 7.738], [9.097, 1.572, 5.431], [4.443, 8.263, 16.94], [3.008, 5.173, 13.25], [4.488, 10.1, 8.401], [6.295, 1.896, 7.543], [0.587, 8.094, 10.208], [1.942, 0.722, 12.621], [5.653, 8.899, 6.226], [4.717, 10.113, 6.792], [10.487, 3.394, 6.733], [1.705, 5.32, 10.814], [2.718, 5.939, 11.94], [4.043, 6.319, 10.995], [3.877, 6.704, 25.034], [0.246, 4.99, 19.302], [4.21, 6.627, 19.776], [5.316, 10.207, 23.508], [7.149, 6.18, 17.641], [5.886, 7.469, 16.692], [0.172, 6.669, 21.349], [6.983, 1.352, 20.952], [1.254, 8.5, 20.84], [5.154, 8.459, 19.845], [9.06, 6.492, 17.306], [5.446, 10.409, 21.392], [1.435, 6.706, 24.983], [0.065, 3.206, 23.503], [9.128, 10.206, 25.034], [4.201, 1.457, 23.217], [2.63, 6.972, 20.933], [9.575, 3.248, 19.447], [0.308, 10.214, 21.426], [9.45, 8.456, 23.22], [4.422, 10.373, 19.575], [4.202, 8.455, 23.221], [8.111, 6.684, 21.205], [9.451, 4.957, 23.218], [6.718, 2.645, 17.046], [1.435, 3.206, 24.976], [8.464, 2.438, 18.034], [7.981, 4.954, 24.612], [5.318, 3.206, 23.513], [6.946, 4.96, 20.921], [9.128, 6.705, 25.034], [6.917, 8.392, 20.858], [2.546, 9.817, 20.122], [4.201, 4.954, 23.22], [1.477, 1.453, 23.021], [8.176, 4.952, 19.25], [0.066, 6.706, 23.508], [1.435, 10.209, 24.981], [2.729, 4.953, 24.609], [6.686, 3.208, 24.99], [6.729, 4.951, 23.027], [5.657, 3.28, 21.302], [1.489, 5.116, 20.902], [9.409, 6.675, 19.511], [6.729, 1.461, 23.028], [0.608, 3.22, 21.293], [6.728, 8.455, 23.026], [3.876, 10.205, 25.032], [2.729, 1.454, 24.606], [5.722, 5.288, 19.147], [5.315, 6.704, 23.51], [4.551, 9.751, 17.663], [2.73, 8.454, 24.61], [6.686, 10.209, 24.981], [8.243, 2.99, 20.92], [1.479, 4.957, 23.022], [6.925, 1.634, 15.428], [7.98, 8.455, 24.61], [9.129, 3.204, 25.032], [9.45, 1.455, 23.216], [5.963, 1.396, 19.184], [7.647, 7.744, 19.045], [3.876, 3.203, 25.035], [3.095, 4.786, 19.813], [0.324, 1.663, 19.22], [1.44, 1.278, 20.764], [6.686, 6.707, 24.983], [3.257, 1.647, 20.002], [4.758, 2.875, 17.23], [1.478, 8.455, 23.026], [0.066, 10.206, 23.506], [7.982, 1.455, 24.611], [7.931, 10.137, 20.668], [1.206, 7.365, 16.647], [8.974, 10.125, 18.028], [5.548, 6.524, 21.406], [4.886, 7.929, 13.408], [4.337, 4.995, 15.471], [6.998, 4.528, 16.472], [3.598, 8.454, 15.603], [4.493, 3.238, 19.331], [6.292, 1.848, 13.448], [3.226, 0.808, 15.758], [0.203, 8.18, 19.183], [9.148, 4.938, 14.809], [3.63, 7.222, 17.955]]}, "run_times": ["melt and quench of 2 cells with the learned potential PET-MAD, 64 runs (158 atoms): 3,027 to 5,849 s each on 4 vCPUs (AMD EPYC).", "r²SCAN relaxation, 123 runs (158 atoms): 144 to 1,060 s each on 16 vCPUs (AMD EPYC, Intel Xeon).", "HSE06 single point, 4 runs (158 atoms): 428 to 952 s each on 16 vCPUs (AMD EPYC, Intel Xeon)."]}